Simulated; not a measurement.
{"formula": "ScHf3Co4", "space_group": "Pmmm", "property": "relaxed structure and formation energy", "method": {"name": "r²SCAN", "program": "dft", "known_error": "On magnetic metals in our tests, it missed measured formation enthalpies by 0.08 eV per atom and volumes by 2% on average. Its competing phases and elements may have used any of our builds. Put on one zero, their energies agreed within 0.13 meV per atom in nine of ten, but about one magnetic run in fifty ended in another state."}, "notes": ["A learned potential took the relaxation's first steps, and DFT finished it. No distortion of lower symmetry was looked for, except any that an order of spins or orbitals brings, so the crystal may be unstable against one.", "The values with spin–orbit coupling rest on a further run, with no atom moved and the spins started along c. All the others leave it out.", "The hull is built from a list of measured and predicted phases of these elements, in the same method. Most of those were relaxed by a learned potential and then loosely by DFT, which in a few left the potential's cell as it was.", "In our tests the cohesive energies of 22 transition metals missed by 0.4 eV per atom on average, and a compound carries its elements' errors in proportion.", "The states at the Fermi level are averaged over about 0.1 eV.", "A label such as Hf1 counts that element's sites, in the structure's order.", "The formation energy is relative to hcp Sc (ferromagnetic in r²SCAN, unlike the real metal; the moments lower that metal by about 40 meV per Sc atom), hcp Hf and ferromagnetic fcc Co (lower in r²SCAN than its usual form).", "Our list of phases has no other structure of this formula, so none was compared.", "r²SCAN puts the magnetic metals Cr, Fe and Co too low in energy beside many of their compounds, so one that has been made can seem unstable, most of all where that element is among its competing phases. In our tests, the formation energies of CoSb, Co₂P, Zr₂Co, HfCo₂, FeGe, FeSi and Cr₃Si lay about 0.1 to 0.2 eV per atom above measured ones, but those of Pt's alloys with Cr or Fe (CrPt₃, FePt, FePt₃ and Fe₃Pt) lay about as far below.", "r²SCAN can give a metal moments that are too large, or that the real one lacks, and can choose the wrong order."], "structure": {"cell": {"a": 3.158, "b": 4.473, "c": 8.955}, "sites": [["Sc", "1a", 0, 0, 0], ["Hf", "1c", 0, 0, 0.5], ["Hf", "2r", 0, 0.5, 0.2468], ["Co", "1f", 0.5, 0.5, 0], ["Co", "1h", 0.5, 0.5, 0.5], ["Co", "2s", 0.5, 0, 0.2562]], "relaxed_in": "r²SCAN", "before_relaxation": {"source": "a calculated one from the Alexandria database", "space_group": "Pmmm", "cell": {"a": 3.141, "b": 4.454, "c": 8.922}, "sites": [["Sc", "1a", 0, 0, 0], ["Hf", "1c", 0, 0, 0.5], ["Hf", "2r", 0, 0.5, 0.2471], ["Co", "1f", 0.5, 0.5, 0], ["Co", "1h", 0.5, 0.5, 0.5], ["Co", "2s", 0.5, 0, 0.2577]]}}, "values": {"formation_energy_eV_per_atom": -0.405, "energy_above_hull_meV_per_atom": 0, "cohesive_energy_eV_per_atom": 5.66, "band_gap_eV": 0.0, "states_at_fermi_level_per_eV_per_atom": 0.4, "unenhanced_sommerfeld_coefficient_mJ_per_K2_per_mol_of_atoms": 0.94, "density_g_per_cm3": 10.71, "volume_Å3_per_atom": 15.81, "magnetic_order": "ferromagnetic", "kind_of_order_is_decided_in_this_method": true, "net_moment_μB_per_formula_unit": 3.11, "formation_energy_with_spin_orbit_eV_per_atom": -0.414, "band_gap_with_spin_orbit_eV": 0.0, "states_at_fermi_level_with_spin_orbit_per_eV_per_atom": 0.39, "dimensions_of_bonding": 3, "is_polar": false, "nearest_neighbours_Å": {"Hf–Co": 2.69, "Sc–Co": 2.74}, "neighbours": {"Sc": "8 Co (4 at 2.74 and 4 at 2.78 Å), 4 Hf at 3.14 Å and 2 Sc at 3.16 Å", "Hf1": "8 Co (4 at 2.69 and 4 at 2.74 Å) and 6 Hf (2 at 3.16 and 4 at 3.18 Å)", "Hf2": "8 Co (2 at 2.72, 4 at 2.74 and 2 at 2.76 Å), 2 Sc at 3.14 Å and 4 Hf (2 at 3.16 and 2 at 3.18 Å)", "Co1": "4 Hf at 2.72 Å, 4 Sc at 2.74 Å and 6 Co (2 at 3.16 and 4 at 3.20 Å)", "Co2": "8 Hf (4 at 2.74 and 4 at 2.76 Å) and 6 Co (4 at 3.13 and 2 at 3.16 Å)", "Co3": "6 Hf (2 at 2.69 and 4 at 2.74 Å), 2 Sc at 2.78 Å and 6 Co (2 at 3.13, 2 at 3.16 and 2 at 3.20 Å)"}, "lowest_mixture_of_other_formulas": [{"formula": "ScHf2Co3", "space_group": "P4/mmm", "share_of_atoms": 0.5, "formation_energy_eV_per_atom": -0.399, "structure_is_from": "Alexandria"}, {"formula": "ScHf5Co6", "space_group": "Immm", "share_of_atoms": 0.5, "formation_energy_eV_per_atom": -0.409, "structure_is_by_analogy": true}], "energy_above_that_mixture_meV_per_atom": -1}, "notes_on_the_results": {"notes": ["The relaxed crystal is itself among the listed phases, one from Alexandria."]}, "run_times": {"relaxation_and_ground_state": ["The learned potential PET-OMat, first guess at the structure, which DFT may not use (8 atoms): 8 s on 4 vCPUs (AMD EPYC).", "r²SCAN single point, 11 runs (8 atoms): from 13 s (252 k-points, light settings) to 40 s (252 k-points, spin-polarised, light settings) on 4 vCPUs (AMD EPYC), summing to 4.4 min.", "r²SCAN single point, 18 runs (spin-polarised): from 16 s (16 atoms, 126 k-points, light settings) to 35 s (16 atoms, 128 k-points, light settings) on 16 vCPUs (AMD EPYC), summing to 6.8 min.", "r²SCAN relaxation, 3 runs (spin-polarised): from 19 s (8 atoms, 288 k-points, 5 steps) to 47 s (16 atoms, 144 k-points, 5 steps) on 16 vCPUs (AMD EPYC), summing to 86 s.", "r²SCAN single point with band energies (8 atoms, 704 k-points, bands at 308 k-points, spin-polarised): 28 s on 16 vCPUs (AMD EPYC).", "r²SCAN single point with density of states (8 atoms, 180 k-points, 1,440-point k-mesh for the density of states, spin-polarised): 17 s on 16 vCPUs (AMD EPYC).", "r²SCAN+SOC single point with density of states (8 atoms, 180 k-points, 1,440-point k-mesh for the density of states): 50 s on 16 vCPUs (AMD EPYC).", "Together these used 2.9 vCPU-hours."]}}